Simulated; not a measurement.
{"material": "amorphous Sb₁₉Ge₁₆S₄₃Te₂₂", "nominal_atomic_percent": {"Ge": 16.0, "S": 43.0, "Sb": 19.0, "Te": 22.0}, "how_its_cells_were_made": "A learned potential (a NEP) cooled 6 melts of about 100 atoms (starting temperature 1200 K) at 0.7 K/ps, under 0.3 GPa, and another, PET-MAD, annealed them. VASP, in r²SCAN+rVV10 without spin, then relaxed each glass's atoms and volume at 0 K. The melts were cooled under a load, which was chosen to bring six trial glasses near their measured densities. So fast a quench leaves more disorder than a real glass has, and the composition may really crystallise or unmix.", "cell": "Number 1 of 6. One cell's values scatter about the glass's.", "atoms_in_the_cell": {"Ge": 16, "S": 42, "Sb": 18, "Te": 22}, "structure": {"method": "A learned potential's quench, last relaxed in r²SCAN+rVV10 by our DFT code.", "cubic_cell_side_angstrom": 14.324, "positions_angstrom": {"Ge": [[13.52, 9.25, 7.72], [8.22, 4.74, 5.66], [10.69, 5.93, 11.58], [5.68, 12.45, 9.59], [7.35, 7.59, 5.17], [12.41, 13.17, 2.52], [2.85, 3.44, 9.73], [1.92, 2.87, 3.68], [6.46, 1.84, 0.73], [0.06, 12.57, 14.01], [3.84, 8.08, 11.96], [3.58, 1.43, 8.48], [0.68, 10.9, 4.95], [1.46, 13.52, 2.86], [2.95, 6.38, 9.08], [4.79, 13.4, 1.66]], "S": [[12.94, 2.89, 12.54], [4.42, 2.43, 0.07], [12.87, 2.07, 8.36], [3.95, 12.1, 10.83], [13.34, 7.51, 3.51], [1.35, 11.86, 1.39], [3.2, 0.49, 2.48], [10.12, 4.75, 13.64], [1.87, 12.78, 4.92], [4.55, 12.97, 13.85], [6.59, 0.24, 2.32], [7.47, 3.6, 1.58], [4.49, 4.97, 9.97], [3.36, 9.6, 13.49], [13.93, 0.44, 3.03], [6.81, 3.09, 5.3], [1.51, 4.76, 8.48], [8.69, 9.28, 5.69], [7.21, 6.28, 6.99], [1.99, 7.47, 10.85], [12.69, 13.26, 6.87], [2.17, 6.73, 1.54], [7.23, 1.07, 13.11], [12.27, 13.03, 0.28], [2.02, 2.83, 11.67], [5.32, 8.69, 10.46], [3.56, 7.71, 7.47], [4.64, 11.31, 2.45], [3.65, 4.43, 3.55], [5.47, 11.07, 7.84], [2.01, 9.35, 4.17], [10.32, 13.93, 2.83], [10.19, 4.22, 6.58], [1.18, 14.2, 13.02], [0.75, 10.74, 7.21], [14.3, 10.59, 12.94], [5.48, 8.51, 4.43], [13.94, 7.19, 7.05], [13.19, 9.25, 9.92], [4.73, 6.52, 13.28], [11.64, 9.92, 6.74], [8.46, 6.12, 3.9]], "Sb": [[0.02, 0.75, 6.84], [7.83, 9.07, 13.04], [6.26, 10.91, 4.25], [4.59, 4.16, 5.77], [14.25, 1.12, 11.21], [1.8, 5.22, 13.89], [11.38, 2.44, 5.24], [4.76, 0.77, 12.59], [10.25, 7.94, 7.1], [14.31, 11.35, 10.61], [14.04, 8.49, 1.28], [13.17, 4.72, 2.39], [7.54, 4.88, 13.76], [1.03, 7.11, 4.94], [11.22, 0.11, 8.47], [4.23, 8.03, 0.88], [10.62, 2.34, 12.9], [3.65, 9.9, 9.06]], "Te": [[8.62, 10.31, 2.66], [12.18, 13.15, 11.11], [7.72, 7.31, 0.92], [9.15, 0.86, 6.22], [10.77, 3.21, 2.61], [8.06, 11.44, 0.24], [8.05, 12.36, 10.77], [1.79, 13.91, 8.81], [9.03, 8.96, 9.43], [9.44, 12.82, 4.77], [0.83, 3.04, 1.1], [10.18, 2.96, 10.14], [9.49, 11.66, 8.53], [10.69, 8.64, 12.66], [11.15, 8.41, 1.07], [8.08, 6.36, 10.81], [14.14, 4.17, 5.05], [7.57, 3.73, 9.93], [6.0, 0.68, 9.06], [3.59, 1.53, 5.92], [12.7, 10.85, 3.64], [13.56, 6.4, 13.72]]}}, "density": {"method": "The volume that VASP's r²SCAN+rVV10 gave after the learned potential's quench.", "known_error": "It was about 4% under the measured density in 32 chalcogenide glasses and films.", "g_per_cm3": 4.24}, "thermal_conductivity": {"method": "Calculated by the harmonic theory of Allen and Feldman, in r²SCAN+rVV10 without spin, by our plane-wave PAW DFT code. That relaxed the cell's atoms again at its volume, to 0.003 eV/Å, and found its force constants by perturbation theory, at 300 eV and Γ. They were interpolated to 4×4×4 wavevectors, with the long-ranged forces of the Born charges. A mode's diffusivity sums its couplings to the others by the heat flux, and we gave that sum's delta function a Gaussian's standard deviation of 0.46 meV, which is four spacings of the lower half of the modes. The modes have Bose–Einstein statistics, and the structure is frozen at every temperature. Anharmonicity, the long free paths of sound waves, any electrons' heat and a film's interfaces are left out.", "known_error": "It usually reads low, and it failed its check on changes. For about 35 chalcogenide glasses and films at room temperature, it gave a median of about 0.75 of the measured value, and 0.6 to 1.15 for eight in ten. Most bulk selenides read about 0.7, as did Ge₂Sb₂Te₅, the best-measured film, while one laboratory's films and two Te-rich glasses mostly read high. It followed the changes among bulk Ge–Ga–Se glasses, but among like tellurides it did worse than assuming none. Other temperatures are unchecked, and many such glasses soften or crystallise below 600 K.", "at_300_k_w_per_m_k": 0.155, "along_x_y_and_z_at_300_k_w_per_m_k": [0.139, 0.174, 0.151], "by_temperature_w_per_m_k": {"100 K": 0.136, "150 K": 0.146, "200 K": 0.151, "250 K": 0.153, "300 K": 0.155, "400 K": 0.157, "500 K": 0.157, "600 K": 0.158}}, "dielectric_response": {"method": "Perturbation theory in r²SCAN+rVV10 by our DFT code, on one shifted k-point, with the ions' part from the harmonic modes at Γ. One soft mode can dominate that part in a cell.", "known_error": "These weren't checked against measurements, and defect levels in a quenched cell's gap can inflate them. In 99 chalcogenide cells the electronic constant was a median 6% above that of a method in VASP, and the static one 9%. In this cell, the program warned that the k-points may be too few for this response.", "electronic_dielectric_constant": 9.04, "static_dielectric_constant": 17.5, "mean_born_charges_e": {"Ge": 2.61, "S": -1.83, "Sb": 2.95, "Te": -0.82}}, "run_times": ["r²SCAN+rVV10 relaxation, perturbation theory with a field and Allen–Feldman sums in our DFT code (98 atoms): 762 s on 16 vCPUs (AMD EPYC)."]}